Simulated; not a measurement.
{"formula": "Y2OS2", "space_group": "P2_1/c", "property": "point defect", "of": {"defect": "Nd on Y's site", "site": ["Y", "4e", 0.3612, 0.5541, 0.2497]}, "method": {"name": "r²SCAN supercell at one k-point, searched from several starting structures in PBEsol, corrected for its size, and set against HSE06's band edges, with the 4f electrons of Nd held in the core, as many as Nd³⁺ has", "program": "VASP 6.6.1, with our DFT code for the band edges and the permittivity, and pydefect 0.10.1 for the correction", "known_error": "This sort of defect wasn't checked systematically, but donors' levels deeper than 0.1 eV were 0.4 eV from measured ones on average, and anion vacancies' 0.6 eV; any level at which the 4f shell of Nd gains or loses an electron is missing, and so is any charge that needs one, and localised holes were up to 0.8 eV too deep; formation energies were 0.5 eV off for Schottky and Frenkel pairs, nearly all in halides, and a like calculation of neutral oxygen vacancies was 0.8 eV off."}, "notes": ["The 4f electrons of Nd are held in the core, so any band edge, level or trapping that they would bring is left out.", "O₂ is taken as no richer than at 1000 K and 1 bar, and all else is at 0 K.", "The remaining notes are on the crystal's structure and ground state.", "The gap in r²SCAN is typically 20 to 30% too narrow, by our tests."], "caution": "Some of these results are doubtful; see the notes after them.", "values": {"host_band_gap_eV": 3.58, "stable_charges": [1, 0], "transition_levels": [{"charges": "+1/0", "above_valence_band_eV": 0.09, "below_conduction_band_eV": 3.49, "kind": "hole localised at the defect"}], "formation_energy_with_fermi_level_at_valence_band_top_eV": {"+1": 0.2, "0": 0.29}, "formation_energy_with_fermi_level_in_mid_gap_eV": 0.29, "growth_for_these_energies": {"favours_the_defect": "most", "chemical_potentials_from_elements_at_0_K_eV": {"Nd": -2.99, "Y": -2.92}, "in_equilibrium_with": ["the phases into which the crystal would decompose, in its place", "solid Y₂S₃ (structure by analogy)", "solid NdY₃S₆ from the Materials Project"]}, "unpaired_electrons_outside_4f_shells": {"+1": 1, "0": 0}}, "structure": {"cell": {"a": 8.282, "b": 6.89, "c": 6.866, "beta": 99.48}, "sites": [["Y", "4e", 0.0757, 0.1444, 0.3217], ["Y", "4e", 0.3612, 0.5541, 0.2497], ["O", "4e", 0.1166, 0.0872, 0.6494], ["S", "4e", 0.1801, 0.6335, 0.5758], ["S", "4e", 0.4241, 0.2234, 0.4694]], "relaxed_in": "r²SCAN", "starting_structure": "a measured one from the Crystallography Open Database"}, "ground_state": {"method": "r²SCAN", "program": "our DFT code", "energy_above_hull_meV_per_atom": 11, "magnetic_order": "none"}, "notes_on_the_results": {"notes": ["Charges from +2 to −2 were calculated, in a supercell of 60 atoms whose images lie 9.7 Å apart. There, at one mean-value k-point, away from Γ, VASP relaxed 17 defect structures with PBEsol, and then, with r²SCAN, the best at each charge that the defect held. A relaxation stops, often at its first step in the second functional, once it is predicted to gain under 4 meV more in the first or 8 meV in the second, and that gain is counted. One that runs out of steps may have up to 50 meV left. The size correction (after Kumagai and Oba) uses a static permittivity of 15.8 to 17.3 by axis. Of two sites it is on the one that is lowest at a charge of 0, by 0.10 eV in PBEsol. Its other charges were started only there, and on another site its levels may differ.", "Aligned by the mean electrostatic potential, HSE06's valence-band top lies 0.43 eV below r²SCAN's, and its conduction-band bottom 0.19 eV above r²SCAN's, whose gap is 2.97 eV with the supercell's settings. Unless it is said below, a deep level stays put while those edges move, so its depth changes by that edge's shift.", "At the level (+1/0) the hole is localised on a pair of S that were 3.52 Å apart. Its energy is taken from the orbital that it empties, in the distorted cell with that orbital filled, since r²SCAN would spread it out, and moves with the valence-band top from r²SCAN to HSE06.", "At a charge of 0, it has 1 O at 2.36 Å and 6 S at 2.80 to 3.00 Å, where Y had 1 O at 2.25 Å and 6 S at 2.74 to 2.94 Å. At a charge of +1 the defect has the localised hole. It is shared by two S, which close from 3.52 to 3.12 Å and hold 33% of its orbital each.", "These energies put the crystal 11 meV per atom above its competing phases of other formulas, which is within the functional's error, so it is taken as level with them, which narrows the chemical potentials' range or fixes them.", "These further numbers aren't settled. A state at a charge of −1 isn't counted, since a carrier is too loosely held for this method to be trusted on its energy. If it is counted, then by r²SCAN's own states, at +2, 0 and −1, without the trapped one, (0/−1) lies 0.00 eV below the conduction-band bottom. A carrier in a wide orbital is counted from its band edge there, and moves with it from r²SCAN to HSE06. The energy of so spread an electron depends on the cell. At its one k-point, the perfect crystal's lowest empty level lies 0.04 eV above the conduction-band bottom. The distortion that traps the hole costs 0.71 eV, so that its light would peak at 2.78 eV.", "With the Fermi level at the valence-band top, the formation energy is 2.92 eV at a charge of +2. By these runs that charge is never stable, and in a larger cell the defect may not keep it.", "The level (+1/0) lies so near the valence-band top that the charge +1 may not be stable. An electron that might trap itself beside it wasn't sought. Only the nearest neighbours are listed, so longer bonds may be left out. HSE06 often makes so wide a gap too narrow, by a few tenths of an eV or, in the widest, by over 2 eV, so levels may lie further from one edge or both than is given, and one just inside the true gap may be missed. The edges' error also passes into the formation energies of charged states, and of those with a shallow or localised carrier."]}, "run_times": {"this_property": ["Our DFT code, r²SCAN single point (20 atoms, 24 k-points): 11 s on 4 vCPUs (AMD EPYC).", "Our DFT code, HSE06 single point with band energies (20 atoms, 24 k-points, bands at 1 k-point): 1.8 min on 16 vCPUs (AMD EPYC).", "Our DFT code, r²SCAN single point with band energies (20 atoms, 54 k-points, bands at 4 k-points): 18 s on 4 vCPUs (AMD EPYC).", "Our DFT code, r²SCAN DFPT Γ-point phonons, permittivity and Born charges with their ground state (20 atoms, 24 k-points, further k-points of its own for the field's response): 55 s on 16 vCPUs (AMD EPYC).", "pydefect, finite-size charge corrections, 21 runs: 2 to 7 s each on 4 vCPUs (AMD EPYC), summing to 70 s.", "Its runs, timed or not, include those on the perfect crystal, and any on an element, but not those behind its hull of competing phases."]}}